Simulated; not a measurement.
{"formula": "BiInTe", "space_group": "Pnma", "property": "surface energy and band edges", "of": {"face": "(1 0 0)", "termination": "InTe, with Bi at 2.43 Å beneath it as cut"}, "method": {"name": "r²SCAN+rVV10 on a slab, with HSE06 for the band edges that are marked so", "program": "dft", "known_error": "In our tests on ten faces, ionisation energies were on average 0.4 eV off in HSE06 and 0.8 in r²SCAN, and up to 1.1 and 1.7 too low (MgO), and seven faces' affinities 0.3 and 0.4 eV off on average, and up to 0.9 and 1.2; the surface energy is untested."}, "notes": ["The cut breaks 8.4 In–Te (2.85 Å) bonds per nm², for the two new faces together.", "The slab is bare and stoichiometric. A learned potential (PET-OMat) chose its cut and starting positions, from which r²SCAN+rVV10 relaxed it, with its middle held. A reconstruction may have been missed.", "The remaining notes are on the crystal's structure and ground state.", "The ground state's two gaps alone don't show whether spin–orbit coupling has inverted the bands.", "Without spin–orbit coupling, the gap in r²SCAN+rVV10 of a compound of Pb, Bi or Po can be far wider than the real one, as it is in PbTe and Bi₂Te₃.", "With spin–orbit coupling a gap in r²SCAN+rVV10 is usually too narrow, unless the bands are inverted, so it needn't be nearer the real one than the gap without."], "caution": "Some of these results are doubtful; see the notes after them.", "values": {"surface_energy_J_per_m2": 0.54, "ionisation_energy_eV": 5.32, "electron_affinity_eV": 4.56, "ionisation_energy_hse06_eV": 5.42, "electron_affinity_hse06_eV": 4.46, "gap_at_face_eV": 0.76, "tensile_surface_stress_averaged_over_directions_N_per_m": 0.6, "outer_atoms_move_out_from_slab_middle_A": {"In": -0.35, "Te": 0.5}}, "structure": {"cell": {"a": 17.417, "b": 4.414, "c": 5.393}, "sites": [["Bi", "4c", 0.0322, 0.25, 0.1655], ["In", "4c", 0.1699, 0.25, 0.8651], ["Te", "4c", 0.3261, 0.25, 0.0216]], "relaxed_in": "r²SCAN+rVV10", "starting_structure": "a calculated one from the Open Quantum Materials Database", "slab": {"atoms": 24, "thickness_A": 34.8, "surface_cell": {"a": 4.41, "b": 5.39, "gamma": 90.0}}}, "ground_state": {"method": "r²SCAN+rVV10", "program": "dft", "energy_above_hull_meV_per_atom": 0, "magnetic_order": "none"}, "notes_on_the_results": {"notes": ["The values leave out spin–orbit coupling, which takes the crystal's gap from 0.76 to 0.27 eV, and can move both band edges. If it inverts the bands, the real face may have states that cross the gap."]}, "run_times": {"this_property": ["The learned potential PET-OMat, first guess at the structure, which DFT may not use (12 atoms): 13 s on 4 vCPUs (AMD EPYC).", "The learned potential PET-OMat, screening and relaxations of candidate slabs, 3 runs (at most 128 atoms): from 45 s (1 face) to 6.9 min (15 faces) on 16 vCPUs (AMD EPYC), summing to 8.6 min.", "r²SCAN+rVV10 relaxation in a fixed cell, 7 runs (cell with vacuum): from 13 s (12 atoms, 25 k-points, 5 steps) to 82 s (36 atoms, 18 k-points, 11 steps) on 16 vCPUs (AMD EPYC), summing to 5.5 min.", "r²SCAN+rVV10 single point, 7 runs: from 19 s (24 atoms, 10 k-points, cell with vacuum) to 53 s (36 atoms, 39 k-points, cell with vacuum) on 16 vCPUs, summing to 4.4 min.", "r²SCAN+rVV10 single point, 5 runs: from 15 s (12 atoms, 12 k-points, cell with vacuum) to 36 s (24 atoms, 4 k-points, cell with vacuum) on 4 vCPUs (AMD EPYC), summing to 2.1 min.", "r²SCAN+rVV10 single point with band energies, 3 runs (cell with vacuum): from 73 s (24 atoms, 42 k-points, bands at 33 k-points) to 90 s (36 atoms, 14 k-points, bands at 21 k-points) on 16 vCPUs (AMD EPYC), summing to 4.0 min.", "r²SCAN+rVV10 single point with band energies, 2 runs (12 atoms, bands at 1 k-point): 11 s (36 k-points) and 12 s (50 k-points) on 4 vCPUs (AMD EPYC).", "HSE06 single point with band energies (12 atoms, 36 k-points, bands at 4 k-points): 30 s on 32 vCPUs (AMD EPYC).", "HSE06 single point, 3 runs (cell with vacuum): from 2.1 min (12 atoms, 12 k-points) to 2.3 h (24 atoms, 10 k-points) on 16 vCPUs (AMD EPYC), summing to 2.5 h.", "Together these used 47 vCPU-hours.", "These runs were for 3 cuts of its faces together."]}}